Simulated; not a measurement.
{"formula": "C18H18Bi2Br6S4", "space_group": "P-1", "property": "refractive index and optical absorption", "method": {"name": "r²SCAN+rVV10 by independent particles, moved to HSE06's gap, without excitons, local fields, phonons or spin–orbit coupling", "program": "dft", "known_error": "In our tests on 54 crystals with direct gaps over 1.2 eV, it missed the refractive index measured below the gap by 3% on average, while Abbe numbers were about a quarter too high, and absorption near the edge was often only half the measured."}, "notes": ["Local fields would lower the index and the absorption most for light polarised perpendicular to its layers. In our tests on four layered semiconductors, that index less the one within the layers was 0.2 to 0.6 too high, so a large birefringence may be half the real one, and a small one many times too small or of the wrong sign. If p, d or f levels of Bi form a band edge, spin–orbit coupling mixes them, which can shrink the spread between polarisations.", "The onsets share the error of HSE06's gap. In our tests on 56 compounds of Tl, Pb or Bi, HSE06 without spin–orbit coupling missed the measured gap by 0.5 eV on average, and was usually too wide.", "Coordinates of k are in the reciprocal axes of the conventional cell.", "The remaining notes are on the crystal's structure and ground state.", "Without spin–orbit coupling, the gap in r²SCAN+rVV10 of a compound of Pb, Bi or Po can be far wider than the real one, as it is in PbTe and Bi₂Te₃.", "With spin–orbit coupling a gap in r²SCAN+rVV10 is usually too narrow, so it needn't be nearer the real one than the gap without."], "caution": "Some of these results are doubtful; see the notes after them.", "structure": {"cell": {"a": 6.908, "b": 9.369, "c": 11.502, "alpha": 90.81, "beta": 95.22, "gamma": 109.85}, "sites": [["Bi", "2i", 0.2014, 0.4535, 0.3925], ["C", "2i", 0.0111, 0.2019, 0.1506], ["C", "2i", 0.0657, 0.2294, 0.0372], ["C", "2i", 0.0952, 0.1104, 0.2201], ["C", "2i", 0.1951, 0.591, 0.888], ["C", "2i", 0.2084, 0.1734, 0.9951], ["C", "2i", 0.2383, 0.0541, 0.1778], ["C", "2i", 0.2433, 0.0235, 0.6507], ["C", "2i", 0.2984, 0.086, 0.0648], ["C", "2i", 0.4402, 0.0262, 0.0202], ["H", "2i", -0.003, 0.2946, 0.981], ["H", "2i", 0.0474, 0.5081, 0.905], ["H", "2i", 0.251, 0.1968, 0.9072], ["H", "2i", 0.2687, 0.1398, 0.6266], ["H", "2i", 0.2806, 0.6536, 0.9679], ["H", "2i", 0.2887, 0.535, 0.8474], ["H", "2i", 0.3013, 0.9834, 0.232], ["H", "2i", 0.3062, 1.0224, 0.7408], ["H", "2i", 0.3162, -0.0313, 0.5928], ["S", "2i", 0.0348, 0.0796, 0.3661], ["S", "2i", 0.1523, 0.7194, 0.7833], ["Br", "2i", 0.0139, 0.3393, 0.619], ["Br", "2i", 0.3914, 0.5876, 0.2058], ["Br", "2i", 0.4718, 0.6849, 0.5541]], "relaxed_in": "r²SCAN+rVV10", "starting_structure": "a measured one from the Crystallography Open Database"}, "values": {"refractive_index_at_long_wavelengths": 2.12, "electronic_permittivity": 4.48, "refractive_index_at_589_nm": 2.28, "refractive_index_at_589_nm_by_polarisation": {"at 51° from b": 2.04, "at 30° from c": 2.18, "at 35° from a": 2.59}, "birefringence_at_long_wavelengths": 0.387, "birefringence_at_589_nm": 0.547, "abbe_number": 6.9, "onset_of_direct_absorption_at_1_per_μm_eV": 3.05, "onset_above_band_gap_eV": 0.04, "onset_of_direct_absorption_at_10_per_μm_eV": 3.05, "direct_absorption_at_589_nm_per_μm": 0, "efficiency_of_an_ideal_solar_cell_0.5_μm_thick_by_direct_absorption_percent": 4.0}, "ground_state": {"method": "r²SCAN+rVV10", "program": "dft", "energy_above_hull_meV_per_atom": 139, "magnetic_order": "none"}, "notes_on_the_results": {"notes": ["Every transition is moved up by 0.53 eV, which makes the least direct gap 3.05 eV, as in HSE06. The band gap in HSE06 is 3.01 eV, and without phonons nothing is absorbed between the two.", "The transition across r²SCAN+rVV10's least direct gap, at a point near k = (−0.02, 0.33, 0.19), is allowed: its Kane energy 2|p|²/m is 2.50 eV, as a mean over polarisations.", "Some polarisation reaches 1 per μm at 3.05 eV, and at 3.57 eV all of them do, a spread of 0.52 eV. The first polarisation lies at 34° from a and the last at 30° from b, 77° apart.", "Up to 10 eV, the mean ε₂, smoothed, has 5 peaks, of which the lowest in energy and the most prominent are 5.1 at 3.1 eV, 2.5 at 3.8 eV, 5.6 at 5.0 eV and 5.0 at 5.8 eV.", "Sunlight (AM1.5G) offers 1.8 mA/cm² above the band gap of 3.01 eV, of which a film 500 nm thick on a mirror, with no reflection at its front, absorbs 1.6. With only the radiative loss of a perfect absorber with that gap, a film's efficiency would be 4.0%.", "Spin–orbit coupling, which is left out, narrows the least direct gap by 0.77 eV, and may move the onsets by as much. The Abbe number would be lower, with the edge so near to blue light. A solar cell's efficiency could be far from this one."]}, "run_times": {"this_property": ["HSE06 single point with band energies (48 atoms, 18 k-points, bands at 8 k-points): 56 s on 32 vCPUs (AMD EPYC).", "r²SCAN+rVV10 single point with independent-particle optics, 2 runs (48 atoms, 24 k-points): 30 s (1 k-point for the optics, 76 empty bands) and 16 min (147 empty bands) on 16 vCPUs (AMD EPYC).", "Together these used 5.0 vCPU-hours."]}}